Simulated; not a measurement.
{"formula": "SrCd2Sb2", "space_group": "P-3m1", "property": "band gap under pressure", "method": {"name": "r²SCAN+rVV10, from cells of slightly less and more volume with the shape and atoms relaxed, at 0 K", "program": "dft", "known_error": "In our tests of r²SCAN on nine mostly stiff crystals without moments, the gap's dE/d ln V was on average 1.0 eV from the measured one and its dE/dP 7 meV per GPa, though a soft crystal's error per GPa can be many times that."}, "notes": ["The remaining notes are on the crystal's structure and ground state.", "The ground state's two gaps alone don't show whether spin–orbit coupling has inverted the bands.", "With spin–orbit coupling a gap in r²SCAN+rVV10 is usually too narrow, unless the bands are inverted, so it needn't be nearer the real one than the gap without."], "caution": "Some of these results are doubtful; see the notes after them.", "values": {"gap_slope_with_pressure_meV_per_GPa": 46.2, "gap_slope_with_log_volume_eV": -2.05, "least_direct_gap_slope_with_log_volume_eV": -2.32, "hydrostatic_bulk_modulus_GPa": 44.3}, "structure": {"cell": {"a": 4.723, "c": 7.816}, "sites": [["Sr", "1a", 0, 0, 0], ["Cd", "2d", "1/3", "2/3", 0.3691], ["Sb", "2d", "1/3", "2/3", 0.7496]], "relaxed_in": "r²SCAN+rVV10", "starting_structure": "a measured one from the Crystallography Open Database"}, "ground_state": {"method": "r²SCAN+rVV10", "program": "dft", "energy_above_hull_meV_per_atom": 0, "band_gap_eV": 0.38, "band_gap_with_spin_orbit_eV": 0.16, "magnetic_order": "none"}, "notes_on_the_results": {"notes": ["With 1% less and more volume (steps of 0.01 in ln V), and the shape and atoms relaxed, the pressure changes by +0.45 and −0.44 GPa, which is a bulk modulus of 44.3 GPa. Each 1% of volume changes a by 0.29% and c by 0.42%.", "The r²SCAN+rVV10 gap changes by +21 meV when squeezed and by −20 meV when stretched, so dE/d ln V is −2.05 eV and dE/dP is 46.2 meV per GPa.", "The least direct gap changes by +24 meV when squeezed and by −22 meV when stretched, so its dE/d ln V is −2.32 eV and its dE/dP is 52.4 meV per GPa.", "Spin–orbit coupling more than halves the gap in r²SCAN+rVV10, so these values, which leave it out, may be far off.", "The remaining notes are on the crystal's structure and ground state.", "In r²SCAN+rVV10, a gap as narrow as this crystal's is often half the real one, or less."]}, "run_times": {"this_property": ["r²SCAN+rVV10 relaxation in a fixed cell, 7 runs (5 atoms, 288 k-points): from 9 s (1 step) to 17 s (3 steps) on 4 vCPUs (AMD EPYC), summing to 87 s.", "r²SCAN+rVV10 single point with band energies, 3 runs (5 atoms, 196 k-points, bands at 26 k-points): 8 to 9 s each on 4 vCPUs (AMD EPYC), summing to 26 s.", "Together these used 7.5 vCPU-minutes."]}}